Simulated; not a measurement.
{"formula": "Ti6RhPd5", "space_group": "Immm", "property": "orbital make-up of the electronic states", "method": {"name": "r²SCAN, with Löwdin's projections of the states", "program": "our DFT code", "known_error": "In our tests on 61 crystals, our DFT code and VASP agreed within 0.05 eV on a centre and 1 point on a share nine times in ten, but another choice of orbitals often changes a share by 10 to 60% of itself, and typically moves a centre by 0.1 eV, or by 0.3 for an early metal's d and 0.7 for a metal's p."}, "notes": ["Our DFT code projects the states on free atoms' orbitals, made orthogonal by Löwdin's method, and our own script averages over energy, so counts and shares are approximate.", "A shell's centre is the mean energy of the middle 80% of its filled states, over all its element's atoms, and its marks are the means around their 10% and 90% points. Its count includes its share of the bonds, so a formally empty shell has one too.", "Energies are from the Fermi level, and states are counted down to −12 eV, or −17 for Ti 3d. A shell may have gaps between its marks, so its centre is a mean and needn't be a level. Weight in a distant band can pull a mark far out, and the centre too.", "Densities of states are of both spins, and are converged to about 5%, except beside narrow peaks and in dips. Those at the Fermi level are averaged over about 0.1 eV, so beside a steep edge they take in its tail.", "The rest of the states lies in shells that aren't named, such as most elements' outer s, or in no orbital, as between the atoms. Most metals' empty p shells aren't projected on, so their neighbours' counts and shares take in part of that weight.", "The remaining notes are on the crystal's structure and ground state.", "r²SCAN can give a metal moments that are too large, or that the real one lacks, and can choose the wrong order."], "structure": {"cell": {"a": 4.033, "b": 7.562, "c": 12.057}, "sites": [["Ti", "4g", 0, 0.2418, 0], ["Ti", "8l", 0, 0.2541, 0.3348], ["Rh", "2b", 0, 0.5, 0.5], ["Pd", "2c", 0.5, 0.5, 0], ["Pd", "4i", 0, 0, 0.1697], ["Pd", "4j", 0.5, 0, 0.3353]], "relaxed_in": "r²SCAN", "starting_structure": "a calculated one from the Alexandria database"}, "values": {"filled_shells": {"Ti 3d": {"electrons_per_atom": 2.8, "centre_eV": -1.88, "lower_mark_eV": -4.7, "upper_mark_eV": -0.2}, "Rh 4d": {"electrons_per_atom": 8.3, "centre_eV": -3.07, "lower_mark_eV": -4.7, "upper_mark_eV": -1.6}, "Pd 4d": {"electrons_per_atom": 9.2, "centre_eV": -3.89, "lower_mark_eV": -5.1, "upper_mark_eV": -2.3}}, "states_at_the_fermi_level_per_eV_per_atom": 0.79, "mean_states_per_eV_per_atom_in_ranges_from_the_fermi_level": {"−1.5 to 0 eV": 0.78, "−0.3 to 0 eV": 0.85, "0 to 0.3 eV": 0.8, "0 to 1.5 eV": 1.09}, "shares_at_the_fermi_level_percent": {"Ti 3d": 71, "Pd 4d": 12, "Rh 4d": 3, "the rest": 14}, "states_at_the_fermi_level_per_eV_per_atom_of_its_element": {"Ti 3d": 1.12, "Rh 4d": 0.28, "Pd 4d": 0.22}}, "ground_state": {"method": "r²SCAN", "program": "our DFT code", "energy_above_hull_meV_per_atom": 27, "magnetic_order": "antiferromagnetic"}, "notes_on_the_results": {"notes": ["Within 1.5 eV of the Fermi level the density of states, per eV and atom and averaged over about 0.1 eV, is highest (1.37) at +1.15 eV. Within 1.5 eV of the Fermi level it is lowest (0.51) at −1.35 eV."]}, "run_times": {"this_property": ["Our DFT code, r²SCAN single point with density of states (24 atoms, 135 k-points, 864-point k-mesh for the density of states, spin-polarised): 2.5 min on 16 vCPUs (AMD EPYC)."]}}